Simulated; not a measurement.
{"formula": "CsSCN", "space_group": "Pnma", "property": "point defect", "of": {"defect": "interstitial H"}, "method": {"name": "r²SCAN+rVV10 supercell at one k-point, searched from several starting structures in PBEsol, corrected for its size, and set against HSE06's band edges", "program": "VASP 6.6.1, with our DFT code for the band edges and the permittivity, and pydefect 0.10.1 for the correction"}, "notes": ["Charges from +1 to −1 were calculated, in a supercell of 48 atoms whose images lie 10.0 Å apart. There, at one mean-value k-point, away from Γ, VASP relaxed eleven defect structures with PBEsol, and then, with r²SCAN+rVV10, the best at each charge that the defect held. A relaxation stops, often at its first step in the second functional, once it is predicted to gain under 4 meV more in the first or 8 meV in the second, and that gain is counted. One that runs out of steps may have up to 50 meV left. The size correction (after Kumagai and Oba) uses a static permittivity of 4.4 to 5.7 by axis.", "The remaining notes are on the crystal's structure and ground state.", "The gap in r²SCAN+rVV10 is typically 20 to 30% too narrow, by our tests."], "caution": "Some of these results are doubtful; see the notes after them.", "values": {"host_band_gap_eV": 5.45, "stable_charges": [1, 0, -1], "transition_levels": [{"charges": "+1/0", "above_valence_band_eV": 2.69, "below_conduction_band_eV": 2.75}, {"charges": "0/-1", "above_valence_band_eV": 2.82, "below_conduction_band_eV": 2.63}], "formation_energy_with_fermi_level_at_valence_band_top_eV": {"+1": -0.49, "0": 2.2, "-1": 5.02}, "formation_energy_with_fermi_level_in_mid_gap_eV": 2.2, "growth_for_these_energies": {"favours_the_defect": "most", "chemical_potentials_from_elements_at_0_K_eV": {"H": -0.71}, "in_equilibrium_with": ["H₂ gas at 1000 K and 1 bar"]}, "unpaired_electrons": {"+1": 0, "0": 1, "-1": 0}, "capture_of_a_carrier": {"charge_before": 1, "captures": "electron", "zero_phonon_line_eV": 2.75, "relaxation_energy_eV": 1.37, "mean_phonon_energy_meV": 77, "huang_rhys_factor": null, "classical_barrier_to_nonradiative_capture_eV": 0.35, "emission_peak_if_radiative_eV": 1.38, "emission_width_at_300_K_eV": 0.8}}, "structure": {"cell": {"a": 7.885, "b": 6.186, "c": 8.346}, "sites": [["Cs", "4c", 0.1768, 0.25, 0.1094], ["C", "4c", 0.1697, 0.25, 0.5605], ["N", "4c", 0.2845, 0.25, 0.4698], ["S", "4c", 0.0153, 0.25, 0.6906]], "relaxed_in": "r²SCAN+rVV10", "starting_structure": "a calculated one from the Materials Project"}, "ground_state": {"method": "r²SCAN+rVV10", "program": "our DFT code", "energy_above_hull_meV_per_atom": 9, "magnetic_order": "none"}, "notes_on_the_results": {"notes": ["Aligned by the mean electrostatic potential, HSE06's valence-band top lies 0.42 eV below r²SCAN+rVV10's, and its conduction-band bottom 0.37 eV above r²SCAN+rVV10's, whose gap is 4.67 eV with the supercell's settings. Unless it is said below, a deep level stays put while those edges move, so its depth changes by that edge's shift.", "At a charge of +1, it has 1 N at 1.06 Å. At a charge of 0, with one unpaired electron and 61% of the atoms' spin on one C, it has 1 N at 1.03 Å. At a charge of −1, it has 1 C at 1.13 Å.", "At a charge of +1 the defect can capture an electron from the conduction-band bottom, which frees 2.75 eV. The atoms then move, by 7.1 amu^½ Å in mass-weighted distance, and give 1.37 eV to phonons, so the emission peaks at 1.38 eV. Of that relaxation, 0.28 eV is the correction for the cell's size, mostly for the ions' polarisation beyond it. The motion and its forces are only those within the cell. By the forces that set off that motion, the phonons' mean energy is 77 meV, and so the Huang–Rhys factor is 18. That makes the band 0.76 eV wide at half its height in the cold, and 0.80 eV at 300 K. The two states' parabolas cross 0.35 eV up, which is the classical barrier to capture without light. Any error in HSE06's gap passes into these energies. Stiff modes rule the phonons' mean energy, and far softer ones the atoms' motion, so that Huang–Rhys factor can't be trusted. The electron is taken from its band's edge, though by this method it first traps itself in this crystal, by 1.06 eV, which would lower the zero-phonon line by as much. In our tests in GaN, this method's emission peaks were 0.15 to 0.9 eV too low.", "H₂ is taken as no richer than at 1000 K and 1 bar, and all else is at 0 K. Steam and hydrogen's other gaseous compounds are counted only as solids at 0 K, so in a crystal that hydrogen reduces easily the true formation energy is higher. With the Fermi level less than 0.49 eV above the valence-band top, or less than 0.42 eV below the conduction-band bottom, its energy is below zero, so it would form until it had pushed the Fermi level back.", "The charge 0 is stable by only 0.06 eV, which is within this method's error, so it may not be stable at all. Only its likeliest places were calculated, so a lower one may have been missed. Only the nearest neighbours are listed, so longer bonds may be left out. HSE06 often makes so wide a gap too narrow, by a few tenths of an eV or, in the widest, by over 2 eV, so levels may lie further from one edge or both than is given, and one just inside the true gap may be missed. The edges' error also passes into the formation energies of charged states, and of those with a shallow or localised carrier."], "on_the_method": {"known_error": "This sort of defect wasn't checked systematically, but donors' levels deeper than 0.1 eV were 0.4 eV from measured ones on average, and anion vacancies' 0.6 eV; formation energies were 0.5 eV off for Schottky and Frenkel pairs, nearly all in halides, and a like calculation of neutral oxygen vacancies was 0.8 eV off."}}, "run_times": {"this_property": ["Our DFT code, r²SCAN single point, 2 runs (16 atoms): 10 s (24 k-points) and 18 s (96 k-points) on 4 vCPUs (AMD EPYC).", "Our DFT code, r²SCAN single point with band energies (16 atoms, 24 k-points, bands at 36 k-points): 7 s on 16 vCPUs (AMD EPYC).", "Our DFT code, r²SCAN single point with band energies, 2 runs (16 atoms, 24 k-points): 9 s (bands at 7 k-points) and 11 s (bands at 12 k-points) on 4 vCPUs (AMD EPYC).", "Our DFT code, HSE06 single point with band energies (16 atoms, 3×3×3 k-mesh, bands at 2 k-points): 81 s on 16 vCPUs (AMD EPYC).", "Our DFT code, r²SCAN single point with band energies (16 atoms, 54 k-points, bands at 4 k-points): 15 s on 4 vCPUs (AMD EPYC).", "Our DFT code, r²SCAN DFPT Γ-point phonons, permittivity and Born charges with their ground state (16 atoms, 24 k-points, further k-points of its own for the field's response): 32 s on 16 vCPUs (AMD EPYC).", "pydefect, finite-size charge corrections, 12 runs: 2 to 3 s each on 4 vCPUs, summing to 28 s.", "Its runs, timed or not, include those on the perfect crystal, and any on an element, but not those behind its hull of competing phases."]}}